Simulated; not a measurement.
{"formula": "C14H18BrNOS", "space_group": "P2_1", "property": "refractive index and optical absorption", "method": {"name": "r²SCAN+rVV10 by independent particles, moved to HSE06's gap, without excitons, local fields, phonons or spin–orbit coupling", "program": "dft", "known_error": "In our tests on three crystals of molecules or rare-gas atoms the refractive index was 6 to 9% too high, partly because their relaxed cells are denser than the measured ones."}, "notes": ["Local fields, which are strong in a molecule or a molecular ion, would lower the index most along its bonds, and can halve the birefringence, though they hardly changed a carbonate's.", "The onsets rest on HSE06's gap, which is too narrow in such crystals, and leave out excitons, which lower a real edge and so take back much of that error, or reverse it. In our two tests, that gap lay 0.3 and 0.4 eV above the measured edge of absorption.", "Coordinates of k are in the reciprocal axes of the conventional cell.", "The remaining notes are on the crystal's structure and ground state.", "In a crystal of molecules, the gap in r²SCAN+rVV10 was typically 35 to 45% narrower than by G₀W₀ in our tests."], "caution": "The crystal's structure or ground state is in some doubt; see the notes after the results.", "structure": {"cell": {"a": 11.1, "b": 4.901, "c": 13.128, "beta": 92.37}, "sites": [["C", "2a", 0.0467, 0, 0.2354], ["C", "2a", 0.0342, 0.636, 0.1131], ["C", "2a", 0.0779, 0.5228, 0.7678], ["C", "2a", 0.0911, 0.154, 0.8903], ["C", "2a", 0.1046, 0.8077, 0.1761], ["C", "2a", 0.1184, 0.1262, 0.5321], ["C", "2a", 0.1457, 0.3482, 0.8305], ["C", "2a", 0.2018, 0.9202, 0.4842], ["C", "2a", 0.2403, 0.7955, 0.1821], ["C", "2a", 0.2997, 0.7678, 0.0827], ["C", "2a", 0.3076, 0.8304, 0.5541], ["C", "2a", 0.3836, 0.9407, 0.0528], ["C", "2a", 0.391, 0.0671, 0.5803], ["C", "2a", 0.4261, 0.661, 0.3191], ["H", "2a", 0.042, 0.174, 0.4801], ["H", "2a", 0.0998, 0.1366, 0.2842], ["H", "2a", 0.0761, 0.4836, 0.0662], ["H", "2a", 0.0818, 0.0486, 0.6027], ["H", "2a", 0.1215, 0.6759, 0.7228], ["H", "2a", 0.1453, 0.0187, 0.9387], ["H", "2a", 0.1643, 0.318, 0.5506], ["H", "2a", 0.1501, 0.7406, 0.4593], ["H", "2a", 0.2381, 0.0073, 0.415], ["H", "2a", 0.2755, -0.0249, 0.2223], ["H", "2a", 0.2741, 0.5934, 0.0353], ["H", "2a", 0.2757, 0.7414, 0.6247], ["H", "2a", 0.3583, 0.6697, 0.5167], ["H", "2a", 0.3448, 0.2239, 0.6229], ["H", "2a", 0.4107, 0.1148, 0.0996], ["H", "2a", 0.4266, 0.915, -0.0192], ["H", "2a", 0.4205, 0.162, 0.5098], ["H", "2a", 0.4888, 0.2754, 0.3466], ["O", "2a", 0.4412, 0.9089, 0.3229], ["N", "2a", 0.5039, 0.4778, 0.3586], ["S", "2a", 0.2903, 0.509, 0.2648], ["Br", "2a", 0.3167, 0.3787, 0.8326]], "relaxed_in": "r²SCAN+rVV10", "starting_structure": "a measured one from the Crystallography Open Database"}, "values": {"refractive_index_at_long_wavelengths": 1.73, "electronic_permittivity": 3.0, "refractive_index_at_589_nm": 1.77, "refractive_index_at_589_nm_by_polarisation": {"at 7° from c": 1.67, "along b": 1.73, "nearly perpendicular to the bc plane": 1.89}, "birefringence_at_long_wavelengths": 0.189, "birefringence_at_589_nm": 0.213, "abbe_number": 29, "onset_of_direct_absorption_at_1_per_μm_eV": 4.8, "onset_above_band_gap_eV": 0.12, "onset_of_direct_absorption_at_10_per_μm_eV": 5.03, "direct_absorption_at_589_nm_per_μm": 0, "efficiency_of_an_ideal_solar_cell_0.5_μm_thick_by_direct_absorption_percent": 0.0}, "ground_state": {"method": "r²SCAN+rVV10", "program": "dft", "energy_above_hull_meV_per_atom": 180, "magnetic_order": "none"}, "notes_on_the_results": {"notes": ["Every transition is moved up by 0.87 eV, which makes the least direct gap 4.73 eV, as in HSE06. The band gap in HSE06 is 4.68 eV, and without phonons nothing is absorbed between the two.", "The transition across r²SCAN+rVV10's least direct gap, at the zone-boundary point k = (0.5, 0, −0.5), is weak: its Kane energy 2|p|²/m is 0.09 eV, as a mean over polarisations. The first transition at that point whose mean Kane energy is 1 eV or more lies 0.42 eV higher.", "The polarisations' onsets lie close together: their spread, from where one reaches 1 per μm to where all do, is 0.07 eV.", "Up to 12 eV, the mean ε₂, smoothed by 0.1 eV, has peaks of 3.2 at 5.4 eV and 3.4 at 6.1 eV.", "The remaining notes are on the crystal's structure and ground state.", "The crystal's relaxation moved far from the starting structure.", "Its volume ends 10% smaller and its cell's c ends 8% shorter than in the measured structure from which it began. The calculation leaves out thermal and zero-point expansion."]}, "run_times": {"this_property": ["HSE06 single point with band energies (72 atoms, 8 k-points, bands at 6 k-points): 33 s on 32 vCPUs (Intel Xeon).", "r²SCAN+rVV10 single point with independent-particle optics (72 atoms, 30 k-points, 271 bands, k·p interpolation between the k-points): 70 s on 16 vCPUs (AMD EPYC).", "r²SCAN+rVV10 single point with independent-particle optics (72 atoms, 30 k-points, 1 k-point for the optics, 109 empty bands): 58 s on 16 vCPUs (AMD EPYC).", "Together these used 52 vCPU-minutes."]}}